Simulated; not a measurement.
{"material": "amorphous SiO₂/largely crystalline HfO₂ with an oxide layer of 50% Gd and 50% Ta", "family": "dipole layers between amorphous silica and largely crystalline hafnia", "design": {"dopant": "Gd", "codopant": "Ta", "share": 50}, "added_cations_1e14_per_cm2": {"Gd": 3.63, "Ta": 3.63}, "method": "Learned potentials made this structure. NEP89 quenched the two films, and PET-MAD relaxed them, and then, with every mass set to 25 u, melted the middle of the stack at 5000 K, held it at 3200 K for 4.5 ps, cooled it to 1400 K in 9 ps and then to 100 K, and relaxed it. r²SCAN in VASP at 420 eV (PAW, Γ point, dipole correction) then relaxed it for up to 12 steps, towards 0.12 eV/Å. Atoms tagged 0 stayed where the potentials put them, and those tagged 2 moved as one body. A threshold shift is the vacuum step of a blank, which is the same stack with a layer of HfO₂, less this stack's. The learned potential is poor for open 4f shells, so it melted Y in place of Gd, and only the DFT relaxation tells the two apart. There Gd is trivalent, with its 4f electrons held in the core, so their levels are left out of the gap. Our DFT code has no PAW file of Eu, Gd or Yb with 4f in the core, so VASP calculated these cells. The undoped ones are our DFT code's.", "check_against_measurements": "This method missed its check: for six elements, differences between mean shifts were 0.32 V off, where 0.25 was allowed and predicting no change gives 0.44. That supports a large change's direction, and not its size. The other quantities are unchecked. Measured with Gd alone, in other stacks: about −0.35 V from a cap of unknown dose, though +0.11 V without the gate's silicon overlayer (Caraveo-Frescas et al., Applied Physics Letters, 2012).", "limits": "There is no silicon channel, gate metal or fixed charge, and the layer was put at the interface by hand. The potentials have no explicit long-range electrostatics. PET-MAD's energies favour large dipoles more than r²SCAN's do, so it probably exaggerates differences between layers. The slab's free faces can set its gap. The melt's height is fixed by an assumed volume for each oxide, which the added thickness mostly repeats.", "note": "This is one small glass. Its step scatters from glass to glass by 0.6 to 1.2 V, depending on the layer, so only the mean of many is a prediction. A state's shares are of its weight inside VASP's PAW spheres, and another division would give other shares.", "zero_of_the_shifts": "The blank only adds HfO₂ to HfO₂, which should shift nothing, yet its vacuum step lies 0.26 ± 0.05 V from that of the stack with no layer, for an unknown cause. So the zero of these shifts is unsure by about that much, and those from the blank were mostly more negative than the measured ones. This layer's mean shift is negative from the blank and positive from the stack with no layer, so the calculation doesn't show which way it moves a threshold.", "threshold_shift_of_all_cells_V": {"mean": -0.164, "standard_error": 0.07, "cells": 128, "mean_from_the_stack_with_no_layer": 0.1}, "r2SCAN": {"vacuum_step_hafnia_less_silica_eV": -1.916, "slab_gap_eV": 3.168, "highest_filled_state_shares": {"O": 0.97, "Si": 0.01, "Hf": 0.0, "Ta": 0.0, "Gd": 0.01}, "lowest_empty_state_shares": {"O": 0.13, "Si": 0.0, "Hf": 0.36, "Ta": 0.51, "Gd": 0.0}, "threshold_shift_V": 1.462, "largest_force_left_eV_per_angstrom": 0.171, "dopants": {"Gd": {"effective_coordination_number": 4.76, "oxygen_bond_angstrom": 2.256, "share_of_its_oxygens_on_Si": 0.69, "share_of_its_oxygens_on_Hf": 0.12}, "Ta": {"effective_coordination_number": 4.79, "oxygen_bond_angstrom": 1.921, "share_of_its_oxygens_on_Si": 0.32, "share_of_its_oxygens_on_Hf": 0.47}}, "Si_O_Si_bridges": 40, "oxygens_on_one_Si": 16, "O_O_bonds": 0}, "structure_from_the_learned_potentials": {"cell_angstrom": [10.5, 10.5, 30.0], "elements": "O O Si Si Si O O O Si O O Si O O Si O Si O Si Si O O O O O Si O Si O O O O Si O Si Si O O Si O O O O Si O O O O O O Si O O Si O O O O O O Si O Si O Si Si O O O Si Si O O O O O O O Hf O O Hf O Hf O Hf Hf O Hf O Hf Hf O O Hf O O O Hf O O O O O O Hf O O Hf O O Hf O O Hf O Hf O Hf O Hf Hf Hf O Hf O Hf O O O Hf O O O O O O O O O Hf O O Hf O Ta O O Gd Gd Ta Ta Ta O O O O O O Gd O O O O O O Gd O", "tags": "111000111001100110111010000111100000001000100111101011110011111010111000221111211121221112211211222122211221112111112111122122111212121122111112111111111111111111111111", "positions_angstrom": [[5.58, 9.13, 10.865], [2.303, 2.611, 10.234], [9.295, 8.41, 15.593], [5.177, 0.056, 7.017], [10.236, 8.836, 7.403], [8.065, 0.122, 8.717], [3.166, 2.175, 13.116], [1.513, 0.15, 10.656], [7.31, 1.733, 12.139], [1.141, 4.42, 7.797], [4.697, 5.555, 5.837], [0.739, 6.174, 11.274], [5.485, 5.579, 14.312], [2.021, 5.082, 5.432], [1.091, 3.98, 6.231], [9.583, 0.798, 10.659], [6.013, 1.812, 14.891], [6.965, 6.523, 6.98], [9.08, 10.043, 9.809], [4.893, 5.12, 9.661], [1.125, 6.276, 9.671], [5.476, 10.496, 8.58], [8.091, 6.808, 9.36], [4.266, 1.364, 6.618], [8.49, 2.088, 6.988], [3.159, 6.142, 5.963], [2.283, 10.496, 5.647], [5.411, 0.084, 10.179], [1.708, 6.941, 12.288], [0.716, 4.597, 11.665], [4.977, 6.757, 9.958], [9.384, 10.019, 6.607], [2.674, 8.983, 6.161], [4.204, 9.258, 6.738], [2.622, 1.268, 6.631], [8.585, 3.684, 6.644], [8.774, 4.814, 7.824], [2.877, 6.382, 7.55], [2.493, 1.056, 9.784], [6.706, 0.15, 6.411], [2.934, 7.616, 5.279], [1.292, 8.655, 6.992], [0.116, 9.922, 12.719], [8.154, 0.487, 7.138], [1.854, 2.555, 6.052], [8.393, 8.975, 10.803], [3.288, 4.818, 9.479], [2.264, 1.912, 15.566], [5.625, 4.446, 10.898], [9.471, 7.399, 7.211], [3.075, 1.198, 14.385], [7.084, 4.106, 6.053], [7.024, 6.954, 11.682], [8.569, 0.678, 14.499], [6.438, 1.058, 10.952], [4.673, 7.498, 12.643], [10.009, 3.853, 5.798], [5.543, 4.683, 8.2], [0.189, 7.73, 15.269], [9.683, 6.7, 11.467], [8.376, 7.376, 10.83], [5.419, 0.923, 18.213], [0.328, 0.599, 11.706], [2.164, 1.002, 8.19], [5.49, 7.565, 11.252], [2.068, 5.464, 8.613], [8.067, 7.714, 14.808], [3.934, 0.672, 10.366], [3.284, 4.717, 12.419], [8.352, 6.4, 7.843], [6.032, 5.204, 6.727], [10.206, 9.215, 8.984], [9.273, 3.309, 23.077], [1.767, 10.17, 22.458], [9.503, 1.562, 21.011], [4.165, 4.562, 17.423], [7.48, 9.054, 21.065], [4.51, 6.93, 19.216], [3.21, 8.57, 22.906], [1.787, 4.142, 18.68], [7.484, 4.664, 21.021], [8.858, 8.656, 19.098], [9.852, 8.653, 24.721], [5.784, 3.745, 21.705], [1.798, 1.575, 24.383], [2.979, 1.533, 22.72], [5.438, 2.925, 17.943], [4.927, 5.73, 21.802], [2.29, 3.588, 16.628], [4.027, 3.352, 22.873], [8.584, 1.39, 22.872], [0.437, 0.046, 20.789], [10.447, 8.572, 20.592], [6.708, 4.726, 23.617], [5.828, 10.438, 21.81], [9.388, 6.613, 19.448], [9.664, 7.003, 22.836], [7.11, 7.716, 24.648], [5.835, 6.59, 23.696], [1.822, 6.932, 18.904], [9.778, 10.144, 22.582], [1.403, 3.525, 22.583], [1.879, 8.621, 24.536], [6.744, 1.936, 22.045], [3.803, 9.446, 17.817], [0.524, 6.896, 24.296], [1.621, 6.785, 22.598], [1.882, 1.709, 20.758], [5.919, 9.362, 17.945], [2.268, 5.11, 20.89], [1.79, 5.0, 24.606], [8.641, 1.51, 18.86], [7.173, 2.995, 19.024], [7.595, 10.275, 18.597], [3.501, 5.154, 19.205], [2.802, 10.142, 14.068], [8.618, 5.213, 22.838], [6.927, 7.72, 18.856], [0.925, 3.499, 20.449], [8.168, 4.886, 17.298], [0.626, 6.721, 20.671], [2.921, 5.146, 22.897], [0.41, 3.358, 24.277], [5.034, 9.351, 20.035], [8.28, 8.513, 23.243], [9.794, 1.393, 24.565], [3.614, 0.778, 19.218], [10.11, 4.964, 21.15], [4.437, 1.284, 20.994], [7.277, 10.306, 23.241], [6.046, 7.502, 20.685], [9.814, 5.184, 24.618], [10.031, 10.486, 18.993], [5.294, 8.361, 22.459], [7.324, 6.862, 22.233], [2.882, 8.049, 21.048], [3.84, 6.736, 23.958], [4.206, 10.494, 23.144], [8.138, 4.726, 14.667], [9.004, 8.291, 17.196], [8.572, 4.736, 19.288], [4.832, 3.829, 19.889], [9.882, 3.274, 19.146], [0.586, 10.243, 24.171], [8.747, 2.122, 17.053], [3.68, 5.87, 13.871], [5.802, 8.388, 16.238], [3.344, 2.255, 18.002], [6.948, 4.636, 12.61], [1.325, 8.511, 13.723], [3.076, 8.304, 19.188], [9.091, 3.601, 15.886], [2.061, 3.281, 11.945], [6.275, 2.391, 13.379], [8.064, 3.062, 11.756], [0.67, 2.033, 12.386], [9.212, 2.165, 14.599], [4.653, 0.916, 14.904], [5.988, 2.957, 16.015], [4.723, 8.987, 14.436], [9.402, 10.013, 15.196], [2.841, 4.772, 15.119], [3.208, 7.513, 14.74], [2.097, 9.954, 19.56], [8.07, 0.535, 12.947], [7.096, 0.664, 15.269], [7.008, 6.296, 15.881], [0.347, 4.024, 16.219]]}, "structure_after_r2SCAN": {"cell_angstrom": [10.5, 10.5, 30.0], "elements": "O O Si Si Si O O O Si O O Si O O Si O Si O Si Si O O O O O Si O Si O O O O Si O Si Si O O Si O O O O Si O O O O O O Si O O Si O O O O O O Si O Si O Si Si O O O Si Si O O O O O O O Hf O O Hf O Hf O Hf Hf O Hf O Hf Hf O O Hf O O O Hf O O O O O O Hf O O Hf O O Hf O O Hf O Hf O Hf O Hf Hf Hf O Hf O Hf O O O Hf O O O O O O O O O Hf O O Hf O Ta O O Gd Gd Ta Ta Ta O O O O O O Gd O O O O O O Gd O", "tags": "111000111001100110111010000111100000001000100111101011110011111010111000221111211121221112211211222122211221112111112111122122111212121122111112111111111111111111111111", "positions_angstrom": [[5.502, 9.094, 10.887], [2.198, 2.535, 10.263], [8.699, 8.276, 15.585], [5.177, 0.056, 7.017], [10.236, 8.836, 7.403], [8.065, 0.122, 8.717], [2.984, 2.048, 13.133], [1.388, 0.105, 10.687], [7.044, 1.702, 12.238], [1.141, 4.42, 7.797], [4.697, 5.555, 5.837], [0.657, 6.067, 11.299], [4.993, 5.531, 14.43], [2.021, 5.082, 5.432], [1.091, 3.98, 6.231], [9.468, 0.776, 10.685], [5.571, 1.684, 14.944], [6.965, 6.523, 6.98], [9.043, 10.008, 9.808], [4.841, 5.084, 9.623], [1.16, 6.252, 9.741], [5.476, 10.496, 8.58], [8.106, 6.743, 9.38], [4.266, 1.364, 6.618], [8.49, 2.088, 6.988], [3.159, 6.142, 5.963], [2.283, 10.496, 5.647], [5.32, 0.04, 10.172], [1.593, 6.714, 12.472], [0.535, 4.489, 11.627], [4.929, 6.72, 9.91], [9.384, 10.019, 6.607], [2.674, 8.983, 6.161], [4.204, 9.258, 6.738], [2.622, 1.268, 6.631], [8.585, 3.684, 6.644], [8.774, 4.814, 7.824], [2.877, 6.382, 7.55], [2.388, 0.982, 9.798], [6.706, 0.15, 6.411], [2.934, 7.616, 5.279], [1.292, 8.655, 6.992], [-0.116, 9.792, 12.675], [8.154, 0.487, 7.138], [1.854, 2.555, 6.052], [8.314, 8.936, 10.767], [3.258, 4.74, 9.434], [1.79, 1.852, 15.468], [5.506, 4.38, 10.871], [9.471, 7.399, 7.211], [2.685, 1.078, 14.378], [7.084, 4.106, 6.053], [6.941, 6.918, 11.666], [8.161, 0.585, 14.581], [6.267, 1.068, 10.972], [4.504, 7.358, 12.567], [10.009, 3.853, 5.798], [5.543, 4.683, 8.2], [-0.425, 7.534, 15.316], [9.664, 6.743, 11.517], [8.321, 7.34, 10.844], [4.637, 0.793, 18.324], [0.185, 0.516, 11.736], [2.164, 1.002, 8.19], [5.398, 7.518, 11.229], [2.068, 5.464, 8.613], [7.421, 7.697, 14.769], [3.811, 0.527, 10.353], [3.147, 4.571, 12.356], [8.352, 6.4, 7.843], [6.032, 5.204, 6.727], [10.206, 9.215, 8.984], [8.372, 3.152, 23.067], [0.866, 10.012, 22.448], [8.487, 1.298, 20.984], [3.45, 4.433, 17.452], [6.585, 8.894, 21.083], [3.648, 6.808, 19.243], [2.309, 8.413, 22.896], [1.075, 3.976, 18.679], [6.628, 4.474, 21.067], [8.039, 8.475, 19.059], [8.951, 8.496, 24.711], [4.91, 3.594, 21.758], [0.897, 1.418, 24.373], [2.078, 1.376, 22.71], [4.688, 2.774, 17.97], [4.037, 5.565, 21.81], [1.694, 3.502, 16.542], [3.126, 3.194, 22.863], [7.684, 1.233, 22.862], [-0.455, -0.113, 20.791], [9.586, 8.422, 20.596], [5.808, 4.568, 23.607], [4.918, 10.288, 21.828], [8.515, 6.466, 19.503], [8.763, 6.846, 22.826], [6.21, 7.559, 24.638], [4.934, 6.432, 23.686], [0.931, 6.813, 18.896], [8.877, 9.987, 22.572], [0.502, 3.368, 22.573], [0.978, 8.464, 24.527], [5.814, 1.781, 22.085], [2.972, 9.337, 17.845], [-0.377, 6.739, 24.286], [0.72, 6.628, 22.588], [0.941, 1.562, 20.792], [5.086, 9.233, 17.997], [1.448, 4.996, 20.884], [0.89, 4.843, 24.596], [7.826, 1.324, 18.864], [6.406, 2.842, 19.041], [6.8, 10.091, 18.545], [2.737, 4.99, 19.238], [2.393, 10.029, 14.059], [7.717, 5.056, 22.828], [6.092, 7.573, 18.862], [0.162, 3.388, 20.421], [7.527, 4.745, 17.411], [-0.236, 6.588, 20.667], [2.021, 4.989, 22.887], [-0.491, 3.201, 24.267], [4.181, 9.206, 20.054], [7.38, 8.356, 23.233], [8.893, 1.236, 24.555], [2.774, 0.637, 19.179], [9.28, 4.808, 21.125], [3.496, 1.11, 21.001], [6.376, 10.149, 23.231], [5.189, 7.378, 20.687], [8.913, 5.026, 24.608], [9.204, 10.303, 18.987], [4.394, 8.204, 22.449], [6.424, 6.705, 22.239], [1.99, 7.889, 21.054], [2.939, 6.579, 23.948], [3.305, 10.337, 23.134], [7.628, 4.67, 14.806], [8.273, 8.07, 17.169], [7.791, 4.531, 19.387], [4.04, 3.652, 19.905], [9.097, 3.063, 19.234], [-0.315, 10.086, 24.161], [8.07, 2.003, 17.11], [3.22, 5.798, 13.827], [5.152, 8.313, 16.292], [2.596, 2.12, 17.959], [6.573, 4.643, 12.708], [0.887, 8.358, 13.854], [2.195, 8.174, 19.19], [8.522, 3.516, 16.002], [1.885, 3.166, 11.966], [5.911, 2.265, 13.451], [7.806, 3.058, 11.988], [0.498, 1.921, 12.481], [8.787, 2.073, 14.737], [4.225, 0.765, 14.98], [5.419, 2.788, 16.108], [4.428, 8.907, 14.303], [8.978, 9.874, 15.243], [2.259, 4.69, 15.003], [2.866, 7.479, 14.701], [1.246, 9.835, 19.586], [7.782, 0.459, 13.0], [6.66, 0.525, 15.288], [6.429, 6.281, 16.032], [-0.218, 3.977, 16.278]]}, "run_times": ["melt and quench of 2 cells with the learned potential PET-MAD, 64 runs (168 atoms): 2,312 to 5,656 s each on 4 vCPUs (AMD EPYC, Intel Xeon).", "r²SCAN relaxation in VASP, 128 runs (168 atoms): 1,260 to 5,704 s each on 16 vCPUs (AMD EPYC, Intel Xeon).", "HSE06 single point in VASP, 4 runs (168 atoms): 2,047 to 4,325 s each on 16 vCPUs (AMD EPYC)."]}